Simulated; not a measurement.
{"formula": "EuC2", "space_group": "C2/c", "property": "orbital make-up of the electronic states", "method": {"name": "r²SCAN, with Löwdin's projections of the states", "program": "our DFT code", "known_error": "In our tests on 61 crystals, our DFT code and VASP agreed within 0.05 eV on a centre and 1 point on a share nine times in ten, but another choice of orbitals often changes a share by 10 to 60% of itself, and typically moves a centre by 0.1 eV, or by 0.3 for an early metal's d and 0.7 for a metal's p."}, "notes": ["Our DFT code projects the states on free atoms' orbitals, made orthogonal by Löwdin's method, and our own script averages over energy, so counts and shares are approximate.", "A shell's centre is the mean energy of the middle 80% of its filled states, over all its element's atoms, and its marks are the means around their 10% and 90% points. Its count includes its share of the bonds, so a formally empty shell has one too.", "Energies are from the Fermi level, and states are counted down to −12 eV, or −17 for Eu 5d and C 2p. A shell may have gaps between its marks, so its centre is a mean and needn't be a level. Weight in a distant band can pull a mark far out, and the centre too.", "Densities of states are of both spins, and are converged to about 5%, except beside narrow peaks and in dips. Those at the Fermi level are averaged over about 0.1 eV, so beside a steep edge they take in its tail.", "The rest of the states lies in shells that aren't named, such as most elements' outer s, or in no orbital, as between the atoms. Most metals' empty p shells aren't projected on, so their neighbours' counts and shares take in part of that weight.", "The d shell of Eu is wide enough to take in part of the neighbours' states, so its weight in the filled states and at the Fermi level can be too high.", "These states are calculated without spin–orbit coupling, which would split Eu 4f.", "The remaining notes are on the crystal's structure and ground state.", "A real form can lie above another if it is made at high pressure or temperature. DFT can also misrank two forms, as r²SCAN puts rutile above anatase, and hcp Co above bcc.", "r²SCAN puts Eu's filled 4f levels too high, which narrows the gap of a compound of divalent Eu or closes it, and its volume can be 5% too small. It also binds trivalent Eu too weakly, by about 0.6 eV for each Eu atom beyond its usual error, in our test against measurement.", "r²SCAN can choose the wrong magnetic order in a metal."], "caution": "Some of these results are doubtful; see the notes after them.", "values": {"filled_shells": {"Eu 5d": {"electrons_per_atom": 1.3, "centre_eV": -4.24, "lower_mark_eV": null, "upper_mark_eV": -1.1}, "Eu 4f": {"electrons_per_atom": 6.7, "centre_eV": -0.23, "lower_mark_eV": -0.4, "upper_mark_eV": -0.1}, "C 2p": {"electrons_per_atom": 3.0, "centre_eV": -4.14, "lower_mark_eV": -9.3, "upper_mark_eV": -2.8}}, "states_at_the_fermi_level_per_eV_per_atom": 0.63, "mean_states_per_eV_per_atom_in_ranges_from_the_fermi_level": {"−1.5 to 0 eV": 1.55, "−0.3 to 0 eV": 5.73, "0 to 0.3 eV": 0.2, "0 to 1.5 eV": 0.25}, "shares_at_the_fermi_level_percent": {"Eu 4f": 93, "C 2p": 3, "Eu 5d": 3, "the rest": 1}, "states_at_the_fermi_level_per_eV_per_atom_of_its_element": {"Eu 5d": 0.057, "Eu 4f": 1.76, "C 2p": 0.03}}, "structure": {"cell": {"a": 6.771, "b": 4.286, "c": 7.259, "beta": 105.57}, "sites": [["Eu", "4e", 0, 0.1812, 0.25], ["C", "8f", 0.2107, 0.361, 0.9451]], "relaxed_in": "r²SCAN", "starting_structure": "a calculated one from the Materials Project"}, "ground_state": {"method": "r²SCAN", "program": "our DFT code", "energy_above_hull_meV_per_atom": 44, "magnetic_order": "antiferromagnetic", "kind_of_order_is_decided_in_this_method": false}, "notes_on_the_results": {"notes": ["Part of Eu 5d lies far down, among the s bands, which pull its lower mark down to −10.8 eV, so that isn't given as a value.", "Averaged over about 0.1 eV, the curve that gives the ranges' means has 1.218 at its own Fermi level, so the figures at the Fermi level depend much on how the states are smeared and sampled.", "Within 1.5 eV of the Fermi level the density of states, per eV and atom and averaged over about 0.1 eV, is highest (7.47) at −0.20 eV. It stays above half of that from −0.38 to −0.08 eV. Unaveraged, it is under 0.002, as in a gap or a very light band, from about −2.58 to −1.03 eV.", "The remaining notes are on the crystal's structure and ground state.", "Another structure of this formula, one from the Materials Project in space group I4/mmm, lies 7 meV per atom below the crystal.", "The magnetic order is undecided, since the lowest states are too close to rank with confidence.", "In its magnetic order, a distortion strains the crystal by up to 0.6% and shifts atoms by up to 0.02 Å, which is averaged out in the structure that is given."]}, "run_times": {"this_property": ["Our DFT code, r²SCAN single point with density of states (12 atoms, 300 k-points, 1,620-point k-mesh for the density of states, spin-polarised): 79 s on 16 vCPUs (AMD EPYC)."]}}